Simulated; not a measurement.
{"formula": "K2Hg3Ge2S8", "space_group": "C2", "property": "band gap under pressure", "method": {"name": "r²SCAN+rVV10, from cells of slightly less and more volume with the shape and atoms relaxed, at 0 K", "program": "dft", "known_error": "In our tests of r²SCAN on nine mostly stiff crystals without moments, the gap's dE/d ln V was on average 1.0 eV from the measured one and its dE/dP 7 meV per GPa, though a soft crystal's error per GPa can be many times that."}, "notes": ["The slopes leave out spin–orbit coupling, which can change them.", "The remaining notes are on the crystal's structure and ground state.", "The gap in r²SCAN+rVV10 is typically 20 to 30% too narrow, by our tests."], "values": {"gap_slope_with_pressure_meV_per_GPa": -95.2, "gap_slope_with_log_volume_eV": 2.29, "least_direct_gap_slope_with_log_volume_eV": 3.44, "hydrostatic_bulk_modulus_GPa": 24.1}, "structure": {"cell": {"a": 9.722, "b": 8.187, "c": 9.668, "beta": 93.86}, "sites": [["K", "4c", 0.2244, 0, 0.737], ["Hg", "2a", 0, 0.324, 0], ["Hg", "2a", 0, 0.8099, 0], ["Hg", "2b", 0, 0.6384, 0.5], ["Ge", "4c", 0.235, 0.4973, 0.7664], ["S", "4c", 0.0411, 0.3506, 0.7548], ["S", "4c", 0.0761, 0.8428, 0.2424], ["S", "4c", 0.2374, 0.6429, 0.5698], ["S", "4c", 0.2503, 0.1453, 0.0466]], "relaxed_in": "r²SCAN+rVV10", "starting_structure": "a measured one from the Crystallography Open Database"}, "ground_state": {"method": "r²SCAN+rVV10", "program": "dft", "energy_above_hull_meV_per_atom": 0, "band_gap_eV": 1.72, "band_gap_with_spin_orbit_eV": 1.72, "magnetic_order": "none"}, "notes_on_the_results": {"notes": ["With 2% less and more volume (steps of 0.02 in ln V), and the shape and atoms relaxed, the pressure changes by +0.51 and −0.46 GPa, which is a bulk modulus of 24.1 GPa. Each 1% of volume changes a by 0.23%, b by 0.54% and c by 0.25%, and the angles too.", "The r²SCAN+rVV10 gap changes by −47 meV when squeezed and by +45 meV when stretched, so dE/d ln V is 2.29 eV and dE/dP is −95.2 meV per GPa.", "The least direct gap changes by −69 meV when squeezed and by +68 meV when stretched, so its dE/d ln V is 3.44 eV and its dE/dP is −142.7 meV per GPa."]}, "run_times": {"this_property": ["r²SCAN+rVV10 relaxation in a fixed cell, 9 runs (15 atoms, 100 k-points): from 15 s (1 step) to 59 s (6 steps) on 16 vCPUs (AMD EPYC), summing to 5.3 min.", "r²SCAN+rVV10 single point with band energies, 3 runs (15 atoms, 30 k-points, bands at 47 k-points): 14 to 16 s each on 16 vCPUs (AMD EPYC), summing to 45 s.", "Together these used 97 vCPU-minutes."]}}